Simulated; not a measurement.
{"formula": "ZnSnAs2", "space_group": "I-42d", "property": "sound speeds, the Debye temperature, and rough estimates of the thermal conductivity", "method": {"name": "Christoffel's equation for sound, starting from the crystal as relaxed in r²SCAN", "program": "VASP 6.6.1", "run_in": "r²SCAN", "by_quantity": ["Debye temperature, longitudinal speed of sound, transverse speed of sound: r²SCAN, from the elastic constants"], "in_general": "The elastic constants, from strained cells in the ground state's own method, give the speeds and the Debye temperature. Cahill's model gives the conductivity of a glass, and Slack's formula a rough one for the crystal, with no scattering calculated and the anharmonicity guessed from Poisson's ratio. In our test on 51 measured crystals, with r²SCAN's elastic constants, Slack's was typically off by a factor of 2.6, either way. The ground state's own program gives the stresses. Our own scripts fit the elastic constants to them, and apply the published formulas."}, "values": {"longitudinal_sound_speed_of_a_polycrystal_in_km/s": 4.47, "shear_sound_speed_of_a_polycrystal_in_km/s": 2.54, "Debye_mean_of_the_sound_speeds_in_km/s": 2.8, "highest_sound_speed_in_any_direction_in_km/s": 4.77, "lowest_sound_speed_in_any_direction_in_km/s": 2.06, "acoustic_impedance_of_a_polycrystal_in_MRayl": 24.5, "Debye_temperature_from_the_elastic_constants_in_K": 284, "least_lattice_thermal_conductivity_at_300_K_by_Cahill's_model_in_W/(m_K)": 0.58, "lattice_thermal_conductivity_at_300_K_by_Slack's_formula_in_W/(m_K)": 6.2}, "structure": {"cell": {"a": 5.866, "c": 11.767}, "sites": [["Zn", "4a", 0, 0, 0], ["Sn", "4b", 0, 0, 0.5], ["As", "8d", 0.2267, 0.25, 0.125]], "relaxed_in": "r²SCAN", "starting_structure": "a measured one from the Crystallography Open Database"}, "notes_on_the_results": {"notes": ["Sound, from the elastic constants by VASP's r²SCAN: in a polycrystal 4.47 km/s lengthwise and 2.54 in shear, from a bulk modulus of 62.4 GPa, a shear modulus of 35.4 GPa and a density of 5.48 g/cm³. Its acoustic impedance is 24.5 MRayl.", "The three waves' speeds in km/s are 4.12, 2.91 and 2.91 along a; 4.18, 2.91 and 2.91 along c. Over all directions they range from 2.06 to 4.77.", "Debye temperature: 284 K, from a mean speed of 2.80 km/s, which is over the single crystal's directions and weights the slowest waves most.", "Cahill's model gives 0.58 W/(m K) at 300 K for the conductivity that its lattice would have as a glass, which is roughly the least that it could have.", "Slack's formula gives 6.2 W/(m K) at 300 K, for 8 atoms in the primitive cell and a Grüneisen parameter of 1.56, which is only guessed from Poisson's ratio, 0.26. No scattering of phonons was calculated."]}, "run_times": {"this_calculation": ["The learned potential PET-OMat, finite-difference Hessian to precondition DFT's relaxation, 4 runs (8 atoms): 9 to 10 s each on 4 vCPUs (Intel Xeon), summing to 38 s.", "VASP, r²SCAN relaxation in a fixed cell for the elastic constants, 4 runs (8 atoms, 12×12×12 k-mesh): from 23 min (2 steps) to 2.0 h (3 steps) on 32 vCPUs (AMD EPYC), summing to 4.1 h.", "Together these used 130 vCPU-hours."]}}